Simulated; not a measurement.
{"formula": "Ra2FePaO6", "space_group": "Fm-3m", "property": "effective masses", "method": {"name": "r²SCAN+U without spin–orbit coupling or phonons, as the bare bands' conductivity masses, averaged over each edge's carriers at 300 K", "program": "The DFT code and BoltzTraP2 26.3.1", "known_error": "We have no test on magnets or on bands as narrow as its electrons', whose masses depend strongly on the functional and the U, and whose real carriers often hop as small polarons."}, "notes": ["The distance to the next band is the least at one k-point, among the states within 0.1 eV of the edge.", "The masses are averaged over magnetic domains.", "The moments are held in their order, which a real crystal may have lost at 300 K. Another order, even of nearly the same energy, can halve or double a heavy mass.", "These masses can depend strongly on the U, and with the same U two codes differed by a quarter in one of our tests. Real carriers in such a crystal may hop as small polarons, which are left out.", "In reality an actinide's 5f bands are much changed by spin–orbit coupling and by correlation, which are left out, so the figures for any edge that is made of them are only a rough guide.", "The remaining notes are on the crystal's structure and ground state.", "Nearly all the compounds of Ra from which the hull is built are copies of like elements' compounds, so a missing competing phase is likelier than usual.", "Few compounds of Pa have been made, so a missing competing phase is likelier than usual.", "In our tests on oxides, the gap in r²SCAN with a U missed measured ones by 0.5 eV on average, and was about as often too wide as too narrow.", "With spin–orbit coupling a gap in r²SCAN+U is usually too narrow, so it needn't be nearer the real one than the gap without.", "r²SCAN+U can choose the wrong magnetic order, or give one to a crystal that really has none."], "caution": "The crystal's structure or ground state is in some doubt; see the notes after the results.", "values": {"electron_mass_mₑ": 6.8, "electron_density_of_states_mass_mₑ": 18, "effective_density_of_conduction_states_at_300_K_per_cm3": 1.9e+21, "distance_to_the_next_conduction_band_of_its_spin_eV": 0.0, "hole_mass_mₑ": 1.9, "hole_density_of_states_mass_mₑ": 9.1, "effective_density_of_valence_states_at_300_K_per_cm3": 6.8e+20, "distance_to_the_next_valence_band_of_its_spin_eV": 0.0}, "structure": {"cell": {"a": 8.515}, "sites": [["Ra", "8c", 0.25, 0.25, 0.25], ["Fe", "4a", 0, 0, 0], ["Pa", "4b", 0.5, 0.5, 0.5], ["O", "24e", 0.2437, 0, 0]], "relaxed_in": "r²SCAN+U (U = 2.5 eV on Fe)", "starting_structure": "a guess, made by putting other elements into another crystal's structure, with its cell estimated from like compounds, by learned potentials and a fit to DFT's volumes"}, "ground_state": {"method": "r²SCAN+U", "program": "dft", "energy_above_hull_meV_per_atom": 0, "magnetic_order": "antiferromagnetic"}, "notes_on_the_results": {"notes": ["Two bands of one spin meet at the conduction bottom, to within 5 meV.", "The magnetic cell is twice as large as the crystal's primitive cell. That folds the bands, so the next band can be the same one, brought from another wavevector.", "The remaining notes are on the crystal's structure and ground state.", "In rougher runs, whose k-points may differ, another magnetic order lies only 1.9 meV per Fe above the one that is given, and has a gap in r²SCAN+U that is about 0.3 eV narrower."]}, "run_times": {"this_property": ["r²SCAN+U single point with band energies, 7 runs (20 atoms, 108 k-points, spin-polarised): from 17 s (bands at 10 k-points) to 4.7 min (bands at 320 k-points) on 16 vCPUs (Intel Xeon), summing to 12 min.", "BoltzTraP2, band interpolation and Boltzmann transport (20 atoms, 14 bands, 444 irreducible k-points): 19 s on 4 vCPUs (Intel Xeon).", "Together these used 3.1 vCPU-hours."]}}